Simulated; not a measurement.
{"formula": "TaMo3", "space_group": "Cmmm", "property": "relaxed structure and formation energy", "method": {"name": "r²SCAN", "program": "dft", "known_error": "On alloys and other crystals with few anions or none in our tests, it missed measured formation enthalpies by 0.05 eV per atom and volumes by 1.5% on average. Its competing phases and elements may have used any of our builds. Put on one zero, their energies agreed within 0.13 meV per atom in nine of ten, but about one magnetic run in fifty ended in another state."}, "notes": ["A learned potential took the relaxation's first steps, and DFT finished it. No distortion of lower symmetry was looked for, except any that an order of spins or orbitals brings, so the crystal may be unstable against one.", "The values with spin–orbit coupling rest on a further run, with no atom moved. All the others leave it out.", "The hull is built from a list of measured and predicted phases of these elements, in the same method. Most of those were relaxed by a learned potential and then loosely by DFT, which in a few left the potential's cell as it was.", "In our tests the cohesive energies of 22 transition metals missed by 0.4 eV per atom on average, and a compound carries its elements' errors in proportion.", "The states at the Fermi level are averaged over about 0.1 eV.", "A label such as Mo1 counts that element's sites, in the structure's order.", "The formation energy is relative to bcc Ta and bcc Mo."], "structure": {"cell": {"a": 6.369, "b": 12.732, "c": 3.184}, "sites": [["Ta", "4i", 0, 0.125, 0], ["Mo", "4f", 0.25, 0.25, 0.5], ["Mo", "4h", 0.2565, 0, 0.5], ["Mo", "4i", 0, 0.375, 0]], "relaxed_in": "r²SCAN", "before_relaxation": {"source": "a calculated one from the Alexandria database", "space_group": "Cmmm", "cell": {"a": 6.411, "b": 12.779, "c": 3.191}, "sites": [["Ta", "4i", 0, 0.1251, 0], ["Mo", "4f", 0.25, 0.25, 0.5], ["Mo", "4h", 0.256, 0, 0.5], ["Mo", "4i", 0, 0.375, 0]]}}, "values": {"formation_energy_eV_per_atom": -0.129, "energy_above_hull_meV_per_atom": 11, "cohesive_energy_eV_per_atom": 6.34, "band_gap_eV": 0.0, "states_at_fermi_level_per_eV_per_atom": 0.47, "unenhanced_sommerfeld_coefficient_mJ_per_K2_per_mol_of_atoms": 1.1, "density_g_per_cm3": 12.06, "volume_Å3_per_atom": 16.14, "magnetic_order": "none", "formation_energy_with_spin_orbit_eV_per_atom": -0.133, "band_gap_with_spin_orbit_eV": 0.0, "states_at_fermi_level_with_spin_orbit_per_eV_per_atom": 0.47, "dimensions_of_bonding": 3, "is_polar": false, "nearest_neighbours_Å": {"Mo–Mo": 2.73, "Ta–Mo": 2.76}, "neighbours": {"Ta": "11 Mo (4 at 2.76, 4 at 2.78 and 3 at 3.18 Å) and 3 Ta at 3.18 Å", "Mo1": "10 Mo (4 at 2.76 and 6 at 3.18 Å) and 4 Ta at 2.76 Å", "Mo2": "10 Mo (4 at 2.73 and 6 at 3.10 to 3.27 Å) and 4 Ta at 2.78 Å", "Mo3": "11 Mo (4 at 2.73, 4 at 2.76 and 3 at 3.18 Å) and 3 Ta at 3.18 Å"}, "lowest_mixture_of_other_formulas": [{"formula": "TaMo4", "space_group": "I4/mmm", "share_of_atoms": 0.625, "formation_energy_eV_per_atom": -0.115, "structure_is_from": "Alexandria"}, {"formula": "TaMo2", "space_group": "I4/mmm", "share_of_atoms": 0.375, "formation_energy_eV_per_atom": -0.182, "structure_is_from": "OQMD"}], "energy_above_that_mixture_meV_per_atom": 11}, "notes_on_the_results": {"notes": ["Another structure of this formula, one from Alexandria in space group Imma, lies 9 meV per atom below the crystal. That structure has a formation energy of −0.138 eV per atom and 16.1 Å³ per atom, and is listed with 8 atoms in its primitive cell. On its own mesh of k-points, that structure's gap is zero in r²SCAN.", "No lower state came from starting with parallel or opposed spins."]}, "run_times": {"relaxation_and_ground_state": ["The learned potential PET-MAD, first guess at the structure, which DFT may not use (8 atoms): 15 s on 4 vCPUs (AMD EPYC).", "r²SCAN single point, 8 runs (8 atoms): from 10 s (256 k-points, light settings) to 36 s (256 k-points, spin-polarised, light settings) on 4 vCPUs (Intel Xeon), summing to 2.6 min.", "r²SCAN single point, 3 runs (16 atoms, 128 k-points, spin-polarised, light settings): 14 to 19 s each on 16 vCPUs (Intel Xeon), summing to 49 s.", "r²SCAN relaxation, 2 runs (8 atoms, 6 steps): 6 s (640 k-points) and 9 s (256 k-points) on 16 vCPUs.", "r²SCAN single point with band energies (8 atoms, 324 k-points, bands at 289 k-points): 14 s on 16 vCPUs (Intel Xeon).", "r²SCAN single point with density of states (8 atoms, 150 k-points, 1,200-point k-mesh for the density of states): 22 s on 4 vCPUs (Intel Xeon).", "r²SCAN+SOC single point with density of states (8 atoms, 150 k-points, 1,200-point k-mesh for the density of states): 40 s on 16 vCPUs (Intel Xeon).", "Together these used 44 vCPU-minutes."]}}